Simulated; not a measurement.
{"formula": "YH2", "space_group": "Fm-3m", "property": "relaxed structure and ground state", "method": {"name": "r²SCAN0", "program": "dft", "in_general": "The crystal is relaxed with density functional theory in a plane-wave PAW code, using r²SCAN0, a hybrid of r²SCAN with a quarter of exact exchange, with spin. DFT starts from a learned potential's guess (PET-MAD or PET-OMat) where that lies near the starting structure, and from the starting structure too where the guess goes far. A few collinear magnetic orders are tried wherever a moment survives, and the relaxation keeps the starting symmetry unless such an order lowers it. All this is at 0 K, for perfectly ordered crystals, without zero-point energy, spin–orbit coupling, a Hubbard U or long-range dispersion forces. Here r²SCAN relaxes each crystal first and searches its magnetic orders. r²SCAN0 then relaxes it again on a coarser k-mesh, and its energy is corrected to the usual mesh by the change that r²SCAN shows between the two. In HSE06, where we tested it, that leaves an error of about 2 meV per atom in an insulator, and up to 20 in a metal. Where both functionals give a crystal no moments and a gap of over 0.15 eV, and r²SCAN shows that the coarser mesh displaces its structure, that is corrected in the same way."}, "notes": ["r²SCAN0 began from r²SCAN's result, and ran on a coarser k-mesh. Its energy is corrected to the usual mesh by the change that r²SCAN shows between the two, which in a metal leaves it uncertain by 5 to 20 meV per atom."], "values": {"volume_Å3_per_atom": 11.66, "density_g_per_cm3": 4.32, "formation_energy_eV_per_atom": -0.823, "band_gap_eV": 0.0, "magnetic_order": "none"}, "structure": {"cell": {"a": 5.192}, "sites": [["Y", "4a", 0, 0, 0], ["H", "8c", 0.25, 0.25, 0.25]], "relaxed_in": "r²SCAN0", "starting_structure": "a measured one from the Crystallography Open Database", "before_relaxation": {"space_group": "Fm-3m", "cell": {"a": 5.199}, "sites": [["Y", "4a", 0, 0, 0], ["H", "8c", 0.25, 0.25, 0.25]]}}, "measured": ["Measured at an unlisted temperature: a = 5.199 Å (Wyckoff, Crystal Structures, volume 1, 1963; COD 9009050). The relaxed volume is 0.4% smaller."], "notes_on_the_results": {"notes": ["Relaxed YH₂: space group Fm-3m, 3 atoms in the primitive cell, 11.66 Å³ per atom, 4.32 g/cm³", "Neighbours: Y has 8 H at 2.25 Å and 12 Y at 3.67 Å [YH₈ cube]. H has 4 Y at 2.25 Å.", "Formation energy: −0.823 eV per atom, from hcp Y (space group P6_3/mmc, antiferromagnetic in the lowest state that our search found in r²SCAN0, unlike the real metal) and H₂ molecules.", "Magnetism: no moments. No lower state with moments came from a search in r²SCAN.", "r²SCAN had relaxed the crystal to 11.73 Å³ per atom.", "Band gap (r²SCAN0): none, so it is a metal."]}, "run_times": {"this_calculation": ["The learned potential PET-MAD, first guess at the structure, which DFT may not use (3 atoms): 15 s on 4 vCPUs (Intel Xeon).", "r²SCAN single point, 6 runs (3 atoms): from 3 s (1,024 k-points, light settings) to 8 s (6×6×6 k-mesh, spin-polarised) on 4 vCPUs, summing to 31 s.", "r²SCAN relaxation, 2 runs (3 atoms, 4 steps): 7 s (18×18×18 k-mesh) and 9 s (1,024 k-points) on 4 vCPUs (Intel Xeon).", "r²SCAN relaxation (3 atoms, 18×18×18 k-mesh, spin-polarised, 4 steps): 13 s on 16 vCPUs (Intel Xeon).", "r²SCAN0 relaxation (3 atoms, 9×9×9 k-mesh, 4 steps): 29 s on 16 vCPUs (AMD EPYC).", "Together these used 15 vCPU-minutes."]}}